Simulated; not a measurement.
{"formula": "MnPt2Sn4", "space_group": "R-3m", "property": "Bader charges", "method": {"name": "r²SCAN, with Bader's analysis of the density", "program": "our DFT code", "known_error": "In our tests on over 100 crystals, our DFT code's and VASP's mean charges of an element differed by 0.01 e in the median, and by about 0.3 e at most, in perchlorates, where our DFT code's match a calculation with all the electrons."}, "notes": ["Sites are numbered by element in the order of the structure's list, and are given only where an element's atoms differ by 0.05 e or more.", "A Bader charge is not an oxidation state: in a salt it's usually smaller, and in an alloy it also counts how the atoms share the space.", "Our own script averages the atoms' charges, and gives any maximum of the density on a bond between two like atoms of a non-metal or metalloid to those atoms.", "Electrons between the atoms, as in an electride, count as an atom's unless the density has a maximum there.", "The values leave out spin–orbit coupling.", "The remaining notes are on the crystal's structure and ground state.", "r²SCAN puts grey tin, the reference for Sn, about 0.1 eV per atom too far below white tin, the metal (against the real difference in Mehl et al., arXiv:2010.07168). So a metal's formation energy can be about 0.1 eV too high for each Sn atom, as our fit to measured intermetallics also finds, with a wide scatter. That changes its energy above the hull only where elemental Sn is a competing phase.", "r²SCAN can give a metal moments that are too large, or that the real one lacks, and can choose the wrong order."], "structure": {"cell": {"a": 4.37, "c": 27.448}, "sites": [["Mn", "3a", 0, 0, 0], ["Pt", "6c", 0, 0, 0.0965], ["Sn", "6c", 0, 0, 0.2011], ["Sn", "6c", 0, 0, 0.3851]], "relaxed_in": "r²SCAN", "starting_structure": "a calculated one from the Alexandria database"}, "values": {"mean_charges_e": {"Mn": 0.69, "Pt": -1.35, "Sn": 0.5}, "charges_of_unlike_sites_e": {"Sn1": 0.71, "Sn2": 0.29}, "mean_basin_volumes_Å3": {"Mn": 14.1, "Pt": 24.3, "Sn": 22.2}}, "ground_state": {"method": "r²SCAN", "program": "our DFT code", "energy_above_hull_meV_per_atom": 3, "magnetic_order": "antiferromagnetic"}, "run_times": {"this_property": ["Our DFT code, r²SCAN single point with Bader charges (14 atoms, 361 k-points, spin-polarised): 43 s on 16 vCPUs (AMD EPYC)."]}}